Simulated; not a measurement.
{"formula": "CdSb2", "space_group": "Pna2_1", "property": "surface energy and band edges", "of": {"face": "(1 1 0)", "termination": "Cd, with CdSb2 at 1.55 Å beneath it as cut"}, "method": {"name": "r²SCAN+rVV10 on a slab, with HSE06 for the band edges that are marked so", "program": "dft", "known_error": "In our tests on ten faces, ionisation energies were on average 0.4 eV off in HSE06 and 0.8 in r²SCAN, and up to 1.1 and 1.7 too low (MgO), and seven faces' affinities 0.3 and 0.4 eV off on average, and up to 0.9 and 1.2; the surface energy is untested."}, "notes": ["The cut isn't flat, but goes round some atoms.", "The cut breaks 7.7 Cd–Sb (2.80 to 2.86 Å) bonds per nm², for the two new faces together.", "The slab is bare and stoichiometric. A learned potential (PET-OMat) chose its cut and starting positions, from which r²SCAN+rVV10 relaxed it, with its middle held. A reconstruction may have been missed.", "The values leave out spin–orbit coupling.", "The remaining notes are on the crystal's structure and ground state.", "Without spin–orbit coupling, a narrow gap in r²SCAN+rVV10 of a compound of Sb, Te, Hg or Tl can be too wide as well as too narrow."], "caution": "Some of these results are doubtful; see the notes after them.", "structure": {"cell": {"a": 11.131, "b": 6.187, "c": 6.156}, "sites": [["Cd", "4a", 0.1482, 0.1068, 0], ["Sb", "4a", 0.0036, 0.7591, 0.1597], ["Sb", "4a", 0.142, 0.423, 0.3297]], "relaxed_in": "r²SCAN+rVV10", "starting_structure": "a guess, made by putting other elements into another crystal's structure, and relaxing or resizing it with learned potentials", "slab": {"atoms": 36, "thickness_A": 16.2, "surface_cell": {"a": 6.16, "b": 12.73, "gamma": 90.0}}}, "values": {"surface_energy_J_per_m2": 0.47, "ionisation_energy_eV": 4.44, "electron_affinity_eV": 3.52, "ionisation_energy_hse06_eV": 4.54, "electron_affinity_hse06_eV": 3.3, "gap_at_face_eV": 0.92, "tensile_surface_stress_averaged_over_directions_N_per_m": 0.2, "outer_atoms_move_out_from_slab_middle_A": {"Cd": -1.05}}, "ground_state": {"method": "r²SCAN+rVV10", "program": "dft", "energy_above_hull_meV_per_atom": 38, "magnetic_order": "none"}, "notes_on_the_results": {"notes": ["Relaxing moves Cd atoms by up to 1.1 Å, so the values are of a face that has rearranged, and may no longer end as it was cut.", "Another cut of this face gives 0.43 J/m².", "The remaining notes are on the crystal's structure and ground state.", "Another structure of this formula, one built by analogy with a form of CdAs₂, in space group I4_122, lies 18 meV per atom below the crystal."]}, "run_times": {"this_property": ["The learned potential PET-OMat, first guess at the structure, which DFT may not use (12 atoms): 8 s on 4 vCPUs (AMD EPYC).", "The learned potential PET-OMat, screening and relaxations of candidate slabs, 3 runs (at most 128 atoms): from 81 s (1 face) to 7.0 min (13 faces) on 16 vCPUs (AMD EPYC), summing to 9.9 min.", "r²SCAN+rVV10 relaxation in a fixed cell, 10 runs (cell with vacuum): from 14 s (12 atoms, 16 k-points, 4 steps) to 63 s (36 atoms, 8 k-points, 7 steps) on 16 vCPUs (AMD EPYC), summing to 7.2 min.", "r²SCAN+rVV10 single point, 8 runs: from 18 s (12 atoms, 90 k-points) to 51 s (24 atoms, 6 k-points, cell with vacuum) on 4 vCPUs (AMD EPYC), summing to 4.0 min.", "r²SCAN+rVV10 single point, 10 runs (cell with vacuum): from 17 s (24 atoms, 6 k-points) to 52 s (36 atoms, 15 k-points) on 16 vCPUs (AMD EPYC), summing to 5.4 min.", "r²SCAN+rVV10 single point with band energies, 5 runs (cell with vacuum): from 55 s (24 atoms, 25 k-points, bands at 20 k-points) to 2.4 min (36 atoms, 15 k-points, bands at 17 k-points) on 16 vCPUs (AMD EPYC), summing to 7.3 min.", "r²SCAN+rVV10 single point with band energies, 2 runs (12 atoms, bands at 1 k-point): 25 s (54 k-points) and 27 s (75 k-points) on 4 vCPUs (AMD EPYC).", "HSE06 single point with band energies (12 atoms, 54 k-points, bands at 6 k-points): 44 s on 32 vCPUs (AMD EPYC).", "HSE06 single point, 5 runs (cell with vacuum): from 29 s (12 atoms, 9 k-points) to 2.7 min (24 atoms, 6 k-points) on 16 vCPUs, summing to 8.5 min.", "Together these used 11 vCPU-hours.", "These runs were for 5 cuts of its faces together."]}}